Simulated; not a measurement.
{"formula": "PaRuIn", "space_group": "C2/m", "property": "orbital make-up of the electronic states", "method": {"name": "r²SCAN, with Löwdin's projections of the states", "program": "our DFT code", "known_error": "In our tests on 61 crystals, our DFT code and VASP agreed within 0.05 eV on a centre and 1 point on a share nine times in ten, but another choice of orbitals often changes a share by 10 to 60% of itself, and typically moves a centre by 0.1 eV, or by 0.3 for an early metal's d and 0.7 for a metal's p."}, "notes": ["Our DFT code projects the states on free atoms' orbitals, made orthogonal by Löwdin's method, and our own script averages over energy, so counts and shares are approximate.", "A shell's centre is the mean energy of the middle 80% of its filled states, over all its element's atoms, and its marks are the means around their 10% and 90% points. Its count includes its share of the bonds, so a formally empty shell has one too.", "Energies are from the Fermi level, and states are counted down to −12 eV, or −17 for Pa 6d, In 5s and In 5p. A shell may have gaps between its marks, so its centre is a mean and needn't be a level. Weight in a distant band can pull a mark far out, and the centre too.", "In reality the 5f states of Pa are much changed by spin–orbit coupling and by correlation, which are left out, so their figures are only a rough guide.", "Densities of states are of both spins, and are converged to about 5%, except beside narrow peaks and in dips. Those at the Fermi level are averaged over about 0.1 eV, so beside a steep edge they take in its tail.", "The rest of the states lies in shells that aren't named, such as most elements' outer s, or in no orbital, as between the atoms. Most metals' empty p shells aren't projected on, so their neighbours' counts and shares take in part of that weight.", "The d shell of Pa is wide enough to take in part of the neighbours' states, so its weight in the filled states and at the Fermi level can be too high.", "These states are calculated without spin–orbit coupling, which would split In 5p.", "The remaining notes are on the crystal's structure and ground state.", "Few compounds of Pa have been made, so a missing competing phase is likelier than usual.", "DFT can miss strong correlation in the 5f bands of protactinium, so the real states at the Fermi level may be quite different."], "structure": {"cell": {"a": 11.416, "b": 4.808, "c": 4.993, "beta": 104.94}, "sites": [["Pa", "4i", 0.1389, 0, 0.3115], ["Ru", "4i", 0.1929, 0, 0.7859], ["In", "4i", 0.4223, 0, 0.1951]], "relaxed_in": "r²SCAN", "starting_structure": "a calculated one from the Open Quantum Materials Database"}, "values": {"filled_shells": {"Pa 6d": {"electrons_per_atom": 3.0, "centre_eV": -2.89, "lower_mark_eV": -5.7, "upper_mark_eV": -0.7}, "Pa 5f": {"electrons_per_atom": 1.7, "centre_eV": -1.89, "lower_mark_eV": -3.7, "upper_mark_eV": -0.3}, "Ru 4d": {"electrons_per_atom": 7.1, "centre_eV": -3.0, "lower_mark_eV": -4.3, "upper_mark_eV": -1.5}, "In 5s": {"electrons_per_atom": 1.0, "centre_eV": -6.17, "lower_mark_eV": -7.7, "upper_mark_eV": -2.1}, "In 5p": {"electrons_per_atom": 2.0, "centre_eV": -2.69, "lower_mark_eV": -5.6, "upper_mark_eV": -0.6}}, "states_at_the_fermi_level_per_eV_per_atom": 0.6, "mean_states_per_eV_per_atom_in_ranges_from_the_fermi_level": {"−1.5 to 0 eV": 0.67, "−0.3 to 0 eV": 0.54, "0 to 0.3 eV": 0.76, "0 to 1.5 eV": 2.34}, "shares_at_the_fermi_level_percent": {"Pa 5f": 46, "Pa 6d": 20, "In 5p": 13, "Ru 4d": 12, "In 5s": 1, "the rest": 7}, "states_at_the_fermi_level_per_eV_per_atom_of_its_element": {"Pa 6d": 0.37, "Pa 5f": 0.84, "Ru 4d": 0.21, "In 5s": 0.019, "In 5p": 0.24}}, "ground_state": {"method": "r²SCAN", "program": "our DFT code", "energy_above_hull_meV_per_atom": 0, "magnetic_order": "none"}, "repeats": [{"of": "the analysis of the shells", "report": ["Our own script projected VASP's r²SCAN states of our DFT code's structure on free atoms' orbitals, made orthogonal by Löwdin's method, so counts and shares are approximate.", "Filled states per atom, of the shells that this analysis covers, with their centre, and in brackets their mean energies around the 10% and the 90% mark: Pa 6d, 3.0 electrons at −2.92 eV (−5.76 to −0.67); Pa 5f, 1.7 electrons at −1.90 eV (−3.66 to −0.27); Ru 4d, 7.1 electrons at −3.00 eV (−4.29 to −1.48); In 5s, 1.0 electrons at −6.16 eV (−7.76 to −2.07); In 5p, 1.9 electrons at −2.69 eV (−5.67 to −0.63).", "Energies are from the Fermi level, and states are counted down to −12 eV, or −17 for Pa 6d, In 5s and In 5p. A shell may have gaps between its marks, and a little weight in a distant band can pull either one far out. The d shell of Pa is wide enough to take in part of its neighbours' states, so its count can be too high.", "In reality the 5f states of Pa are much changed by spin–orbit coupling and by correlation, which are left out, so their figures are only a rough guide."]}, {"of": "the analysis of the Fermi level", "report": ["Our own script projected VASP's r²SCAN states of our DFT code's structure on free atoms' orbitals, made orthogonal by Löwdin's method, so counts and shares are approximate.", "States at the Fermi level, per eV and per atom of each element: Pa 6d 0.360, Pa 5f 0.825, Ru 4d 0.211, In 5s 0.018 and In 5p 0.232. So the states there are 20% Pa 6d, 46% Pa 5f, 12% Ru 4d, 1% In 5s, 13% In 5p and 8% in other orbitals. The d shell of Pa is wide enough to take in part of its neighbours' states, so its share can be too high.", "All the states, of both spins, per eV and atom: 0.595 at the Fermi level. Below it they average 0.540 over 0.3 eV and 0.670 over 1.5 eV, and above it 0.752 and 2.322.", "Within 1.5 eV of the Fermi level, and averaged over about 0.1 eV, that density is highest (4.74) at +1.20 eV. It is lowest (0.54) at −0.15 eV.", "In reality the 5f states of Pa are much changed by spin–orbit coupling and by correlation, which are left out, so their figures are only a rough guide."]}], "notes_on_the_results": {"notes": ["Within 1.5 eV of the Fermi level the density of states, per eV and atom and averaged over about 0.1 eV, is highest (4.73) at +1.20 eV. Within 1.5 eV of the Fermi level it is lowest (0.54) at −0.15 eV."]}, "run_times": {"this_property": ["Our DFT code, r²SCAN single point with density of states (6 atoms, 8×8×8 k-mesh, 3,150-point k-mesh for the density of states): 55 s on 16 vCPUs (Intel Xeon)."]}}